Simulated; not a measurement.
{"formula": "K2TlPu3O12", "space_group": "R-3m", "property": "orbital make-up of the electronic states", "method": {"name": "r²SCAN+U (U = 1 eV on Pu), with Löwdin's projections of the states", "program": "dft", "known_error": "We haven't tested it with a U on an f shell, and without a U another choice of orbitals often changes a share by 10 to 60% of itself, and typically moves a centre by 0.1 eV, or by 0.3 for an early metal's d and 0.7 for a metal's p."}, "notes": ["The DFT code projects the states on free atoms' orbitals, made orthogonal by Löwdin's method, and our own script averages over energy, so counts and shares are approximate.", "A shell's centre is the mean energy of the middle 80% of its filled states, over all its element's atoms, and its marks are the means around their 10% and 90% points. Its count includes its share of the bonds, so a formally empty shell has one too.", "What a shell has below the lowest energy that is counted, as in the 2s bands of N, O and F, is left out, so its count can be short.", "Energies are from the valence-band top, and states are counted down to −12 eV, or −17 for K 3p and Tl 6s. A shell may have gaps between its marks, so its centre is a mean and needn't be a level. Weight in a distant band can pull a mark far out, and the centre too.", "The U lowers the filled states of the shell that it acts on and raises the empty ones, so these figures depend on its size.", "In reality the 5f states of Pu are much changed by spin–orbit coupling and by correlation, which are left out, so their figures are only a rough guide.", "The shares of the highest filled and the lowest empty state are means over any states that are degenerate with them. Those within 0.3 eV can differ, since a flatter band nearby can outweigh that state.", "The rest of the states lies in shells that aren't named, such as most elements' outer s, or in no orbital, as between the atoms. Most metals' empty p shells aren't projected on, so their neighbours' counts and shares take in part of that weight.", "The d shell of Pu is wide enough to take in part of the neighbours' states, so its weight in the filled states can be too high.", "These states are calculated without spin–orbit coupling, which would split Tl 6p.", "The remaining notes are on the crystal's structure and ground state.", "With spin–orbit coupling a gap in r²SCAN+U is usually too narrow, so it needn't be nearer the real one than the gap without.", "r²SCAN+U can choose the wrong magnetic order, or give one to a crystal that really has none."], "caution": "The crystal's structure or ground state is in some doubt; see the notes after the results.", "values": {"filled_shells": {"K 3p": {"electrons_per_atom": 6.0, "centre_eV": -11.97, "lower_mark_eV": -12.3, "upper_mark_eV": -11.8}, "Tl 6s": {"electrons_per_atom": 1.8, "centre_eV": -2.03, "lower_mark_eV": -4.9, "upper_mark_eV": -0.2}, "Tl 6p": {"electrons_per_atom": 0.4, "centre_eV": -2.99, "lower_mark_eV": -4.1, "upper_mark_eV": -0.9}, "Pu 6d": {"electrons_per_atom": 1.6, "centre_eV": -3.53, "lower_mark_eV": -4.6, "upper_mark_eV": -2.4}, "Pu 5f": {"electrons_per_atom": 4.8, "centre_eV": -2.03, "lower_mark_eV": -3.3, "upper_mark_eV": -0.8}, "O 2p": {"electrons_per_atom": 4.4, "centre_eV": -2.34, "lower_mark_eV": -4.0, "upper_mark_eV": -0.5}}, "shares_within_0.3_eV_of_the_valence_band_top_percent": {"O 2p": 72, "Tl 6s": 11, "Pu 5f": 11, "the rest": 7}, "shares_within_0.3_eV_of_the_conduction_band_bottom_percent": {"Pu 5f": 87, "O 2p": 10, "Pu 6d": 1, "the rest": 2}, "shares_of_the_highest_filled_state_percent": {"O 2p": 61, "Pu 5f": 20, "Tl 6s": 13, "the rest": 6}, "shares_of_the_lowest_empty_state_percent": {"Pu 5f": 96, "O 2p": 3, "the rest": 1}, "other_spins_edge_below_the_valence_band_top_eV": 0.06, "other_spins_edge_above_the_conduction_band_bottom_eV": 0.11, "top_and_bottom_have_opposite_spins": true}, "structure": {"cell": {"a": 7.891, "c": 17.361}, "sites": [["K", "6c", 0, 0, 0.3895], ["Tl", "3a", 0, 0, 0], ["Pu", "9d", 0.5, 0, 0.5], ["O", "18h", 0.13, 0.87, 0.1413], ["O", "18h", 0.1304, 0.8696, 0.7344]], "relaxed_in": "r²SCAN+U (U = 1 eV on Pu)", "starting_structure": "a calculated one from the Alexandria database"}, "ground_state": {"method": "r²SCAN+U", "program": "dft", "energy_above_hull_meV_per_atom": 144, "magnetic_order": "ferrimagnetic", "kind_of_order_is_decided_in_this_method": false}, "notes_on_the_results": {"notes": ["The highest energy at which K 3p holds most of the states is −11.78 eV, and the next band begins 2.50 eV above that.", "The remaining notes are on the crystal's structure and ground state.", "The ground state's moments on plutonium are the spins alone, without the orbital moments that spin–orbit coupling brings. The real moments on plutonium, and their order, may be quite different, or they may vanish.", "The magnetic order is undecided, since the lowest states are too close to rank with confidence.", "The electrons with a U may settle in several states, and this is the lowest that a search found in this cell."]}, "run_times": {"this_property": ["r²SCAN+U single point with density of states (18 atoms, 4×4×4 k-mesh, 9×9×9 k-mesh for the density of states, spin-polarised): 2.1 min on 16 vCPUs (Intel Xeon)."]}}